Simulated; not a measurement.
{"formula": "Ge7Si25", "space_group": "P1", "property": "point defect", "of": {"defect": "In on Ge's site", "site": ["Ge", "1a", 0.9951, 0.9949, 0.2534]}, "method": {"name": "r²SCAN supercell at one k-point, searched from several starting structures in PBEsol, corrected for its size, and set against HSE06's band edges", "program": "VASP 6.6.1, with our DFT code for the band edges and the permittivity, and pydefect 0.10.1 for the correction", "known_error": "Twenty-four acceptors' levels were 0.26 eV from measured ones on average, and mostly too deep; formation energies were 0.5 eV off for Schottky and Frenkel pairs, nearly all in halides, and a like calculation of neutral oxygen vacancies was 0.8 eV off."}, "notes": ["Only the nearest neighbours are listed, so longer bonds may be left out."], "values": {"host_band_gap_eV": 1.06, "stable_charges": [0, -1], "transition_levels": [{"charges": "0/-1", "above_valence_band_eV": 0.03, "below_conduction_band_eV": 1.03, "kind": "shallow acceptor"}], "formation_energy_with_fermi_level_at_valence_band_top_eV": {"0": 1.58, "-1": 1.61}, "formation_energy_with_fermi_level_in_mid_gap_eV": 1.07, "growth_for_these_energies": {"favours_the_defect": "most", "chemical_potentials_from_elements_at_0_K_eV": {"In": 0.0, "Ge": 0.0}, "in_equilibrium_with": ["the phases into which the crystal would decompose, in its place", "elemental In", "elemental Si"]}}, "structure": {"cell": {"a": 6.721, "b": 6.722, "c": 15.523, "alpha": 90, "beta": 90, "gamma": 70.53}, "sites": [["Ge", "1a", 0, 0, 0], ["Ge", "1a", 0.0003, 0.5004, 0.1248], ["Ge", "1a", 0.3725, 0.873, 0.7513], ["Ge", "1a", 0.3789, 0.8723, 0.2521], ["Ge", "1a", 0.8712, 0.3775, 0.2544], ["Ge", "1a", 0.8729, 0.3722, 0.751], ["Ge", "1a", 0.9951, 0.9949, 0.2534], ["Si", "1a", -0.0001, 0.4999, 0.3804], ["Si", "1a", -0.0005, 0.4994, 0.625], ["Si", "1a", -0.0003, 0.4998, 0.8767], ["Si", "1a", 0.3733, 0.3736, 0.3782], ["Si", "1a", 0.373, 0.3732, 0.6259], ["Si", "1a", 0.3732, 0.3735, 0.8771], ["Si", "1a", 0.3729, 0.8734, 0.5022], ["Si", "1a", 0.3786, 0.8727, 0.0012], ["Si", "1a", 0.3792, 0.3729, 0.1258], ["Si", "1a", 0.4953, 0.4953, 0.2525], ["Si", "1a", 0.4949, 0.4948, 0.7514], ["Si", "1a", 0.5003, 0.0002, 0.1249], ["Si", "1a", 0.4998, -0.0002, 0.3795], ["Si", "1a", 0.4995, -0.0004, 0.625], ["Si", "1a", 0.4999, -0.0003, 0.8775], ["Si", "1a", 0.5, 0.4998, 0.0009], ["Si", "1a", 0.4995, 0.4995, 0.5021], ["Si", "1a", 0.8705, 0.8768, 0.1257], ["Si", "1a", 0.8716, 0.3773, 0.9991], ["Si", "1a", 0.8722, 0.8719, 0.3808], ["Si", "1a", 0.8722, 0.8718, 0.8747], ["Si", "1a", 0.8733, 0.3726, 0.5026], ["Si", "1a", 0.8728, 0.8726, 0.6259], ["Si", "1a", 0.9948, 0.9947, 0.7506], ["Si", "1a", 0.9995, 0.9994, 0.503]], "relaxed_in": "r²SCAN", "starting_structure": "a calculated one from the Open Quantum Materials Database"}, "ground_state": {"method": "r²SCAN", "program": "our DFT code", "energy_above_hull_meV_per_atom": 6, "magnetic_order": "none"}, "notes_on_the_results": {"notes": ["Charges from +1 to −1 were calculated, in a supercell of 96 atoms whose images lie 11.0 Å apart. There, at one mean-value k-point, away from Γ, VASP relaxed eight defect structures with PBEsol, and then, with r²SCAN, the best at each charge that the defect held. A relaxation stops, often at its first step in the second functional, once it is predicted to gain under 4 meV more in the first or 8 meV in the second, and that gain is counted. One that runs out of steps may have up to 50 meV left. The size correction (after Kumagai and Oba) uses a static permittivity of 12.3. Of three sites it is on the one that is lowest at a charge of −1, by 0.02 and 0.07 eV in PBEsol. Its other charges were started only there, and on another site its levels may differ. Of the seven sites that Ge has, only three were calculated.", "Aligned by the mean electrostatic potential, HSE06's valence-band top lies 0.23 eV below r²SCAN's, and its conduction-band bottom 0.11 eV above r²SCAN's, whose gap is 0.72 eV with the supercell's settings. Unless it is said below, a deep level stays put while those edges move, so its depth changes by that edge's shift.", "The level (0/−1) is shallow: no deeper state of its hole was found by a search that began in PBEsol, and a hydrogen-like model with a calculated band mass of 0.32 free-electron masses binds it by roughly 0.029 eV.", "At a charge of −1, it has 2 Si at 2.50 Å and 2 Ge at 2.54 Å, where Ge had 2 Si at 2.39 Å and 2 Ge at 2.43 Å.", "These energies put the crystal 6 meV per atom above its competing phases of other formulas, which is within the functional's error, so it is taken as level with them, which narrows the chemical potentials' range or fixes them.", "The remaining notes are on the crystal's structure and ground state.", "At its size, the gap in r²SCAN is typically 20 to 40% too narrow, by our tests, and can be under half the real one."]}, "run_times": {"this_property": ["Our DFT code, r²SCAN single point (32 atoms, 18 k-points): 12 s on 16 vCPUs (AMD EPYC).", "Our DFT code, HSE06 single point with band energies (32 atoms, 18 k-points, bands at 4 k-points): 5.1 min on 32 vCPUs (AMD EPYC).", "Our DFT code, r²SCAN single point with band energies (32 atoms, 40 k-points, bands at 4 k-points): 24 s on 16 vCPUs (AMD EPYC).", "Our DFT code, r²SCAN DFPT Γ-point phonons, permittivity and Born charges with their ground state (32 atoms, 32 k-points, 147-point k-mesh for the density and further k-points of its own for the field's response): 22 min on 16 vCPUs (AMD EPYC).", "pydefect, finite-size charge corrections, 7 runs: 1 to 3 s each on 4 vCPUs (AMD EPYC), summing to 17 s.", "Its runs, timed or not, include those on the perfect crystal, and any on an element, but not those behind its hull of competing phases."]}}